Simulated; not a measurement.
{"formula": "K3PuO4(OH)2·2H2O", "space_group": "P2_1/c", "property": "band gap", "method": {"name": "HSE06, without phonons or spin–orbit coupling", "program": "dft", "known_error": "We have no test on such magnets, and in our tests on four magnetic dioxides of actinides HSE06 missed the measured gap by 0.3 eV on average."}, "notes": ["The least direct gap is taken within one spin.", "Spin–orbit coupling, which is left out, splits a partly filled f shell, and may change this gap markedly.", "Coordinates of k are in the reciprocal axes of the conventional cell.", "The remaining notes are on the crystal's structure and ground state.", "A partly filled 5f shell has several states in r²SCAN, and a calculation can end in one that is up to 0.1 eV per atom above the lowest, with another gap and another ranking of the magnetic orders.", "r²SCAN puts the filled 5f levels of plutonium too high and the empty ones too low, so the real gap may be much wider than r²SCAN's, as it was by 1.5 to 2 eV in our tests of three dioxides.", "r²SCAN can choose the wrong magnetic order, or give one to a crystal that really has none."], "caution": "The crystal's structure or ground state is in some doubt; see the notes after the results.", "structure": {"cell": {"a": 7.478, "b": 8.285, "c": 7.862, "beta": 117.03}, "sites": [["K", "2a", 0, 0, 0], ["K", "4e", 0.4156, 0.1919, 0.9549], ["Pu", "2c", 0, 0, 0.5], ["O", "4e", 0.134, 0.1943, 0.5704], ["O", "4e", 0.198, 0.5886, 0.2999], ["O", "4e", 0.1998, 0.5764, 0.9211], ["O", "4e", 0.4375, 0.5031, 0.7634], ["H", "4e", 0.1713, 0.6999, 0.3211], ["H", "4e", 0.3533, 0.5291, 0.827], ["H", "4e", 0.4287, 0.5241, 0.1349]], "relaxed_in": "r²SCAN", "starting_structure": "a calculated one from the Materials Project"}, "values": {"band_gap_eV": 3.31, "gap_type": "between opposite spins", "valence_top_at": "zone-boundary point k = (0.5, 0, 0)", "conduction_bottom_at": "zone-boundary point k = (0.5, 0, 0)", "least_direct_gap_eV": 3.42, "least_direct_gap_at": "zone-boundary point k = (0.5, 0, 0)", "band_gap_with_spin_orbit_eV": null}, "ground_state": {"method": "r²SCAN", "program": "dft", "energy_above_hull_meV_per_atom": 18, "band_gap_eV": 2.01, "band_gap_with_spin_orbit_eV": 1.67, "magnetic_order": "ferromagnetic", "kind_of_order_is_decided_in_this_method": false}, "notes_on_the_results": {"notes": ["The valence top is in the minority spin, and the conduction bottom in the other.", "HSE06 with spin–orbit coupling isn't set up here for magnets. The change that the coupling makes in r²SCAN would leave a gap of 2.96 eV, but what it does to this partly filled shell there needn't hold in HSE06.", "The remaining notes are on the crystal's structure and ground state.", "The crystal lies 18 meV per atom above another structure of this formula, one from the Materials Project in space group P2_1/c too but with its atoms arranged differently.", "The ground state's moments on plutonium are the spins alone, without the orbital moments that spin–orbit coupling brings. The real moments on plutonium, and their order, may be quite different, or they may vanish.", "The magnetic order is undecided, since the lowest states are too close to rank with confidence.", "The gap depends on the order: in r²SCAN and on the same k-points, another state, with opposed spins and no net moment, has a gap that is 0.07 eV wider."]}, "run_times": {"this_property": ["HSE06 single point with band energies, 2 runs (36 atoms, 20 k-points, bands at 6 k-points, spin-polarised): 7.6 to 8.9 min each on 16 vCPUs (AMD EPYC).", "PBEsol+U single point, 2 runs (36 atoms, 6 k-points, spin-polarised): 20 to 25 s each on 4 vCPUs (AMD EPYC).", "PBEsol+U search for the lowest filling of the orbitals (36 atoms, 6 k-points, spin-polarised, light settings): 18 s on 4 vCPUs (AMD EPYC).", "Together these used 4.5 vCPU-hours."]}}